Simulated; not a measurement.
{"material": "Au on β-Ga₂O₃(100)", "family": "contacts to zinc oxide and gallium oxide", "design": {"semiconductor": "beta-Ga2O3", "face": "(100)", "contact": "Au"}, "name": "Au on β-Ga₂O₃(100)", "semiconductor": "beta-Ga2O3", "semiconductor_face": "(100)", "contact": "Au", "contact_structure": "fcc", "contact_space_group": "Fm-3m", "spin": "none, so any magnetic order is left out", "terminating_element": null, "segregated_element": null, "method": "Periodic cells of alternating semiconductor and contact, each with two interfaces and its own orientation of the contact, which takes the strain. The learned potential PET-MAD chose each cell's endings and arrangement. The DFT code then relaxed all but the semiconductor's middle in r²SCAN (PAW, 480 eV). A barrier joins r²SCAN's Fermi level to the bulk's HSE06 band edges through the electrostatic potential in that middle. It and the interface energy are means of the cell's two interfaces. The interface energy is against the bulk semiconductor and the strained contact, whose strain energy is the learned potential's, at the chemical potentials given, and against the pure element for any added atoms. A relaxation has settled once its forces are under 0.12 eV/Å and the next step promises under 0.03 eV, or once they are under 0.35 eV/Å and two steps have gained under 0.03 eV.", "check_against_measurements": {"summary": "This method failed its comparison with measurements on such contacts. Against published electron barriers of 28 contacts on ZnO and β-Ga₂O₃, it was 0.57 eV off (root mean square), and 0.28 eV too low on average. The difference between two contacts was 0.75 eV off, which is worse than the 0.25 eV of predicting none, as it makes barriers vary with the metal far more than measured ones do. Compounds and interface energies are unchecked. That comparison came before the search was made to favour stoichiometric faces, and a rerun of most of its cases was still worse than predicting none. The calculated gaps of ZnO and β-Ga₂O₃ are only 2.50 and 4.19 eV, against a measured 3.35 (as quoted in Allen's thesis, University of Canterbury, 2008) and 4.88 (as quoted by Mock et al., Physical Review B 96, 245205, 2017), so hole barriers are probably too low. So these values are this method's, and aren't known to be a real contact's.", "properties": {}}, "notes": ["every interface is clean and at 0 K; the search lets the outer 3 to 4 Å of each crystal mix, which for a reactive metal can take up most or all of the contact, as that may be only 11 Å thick", "the search is short and can miss the lowest arrangement, and the barriers have no image lowering or band bending", "the k-mesh is shifted to leave out the zone's centre, so states at a band's very edge aren't sampled; a negative barrier means that the Fermi level lies in the band, and its size is rough"], "caution": "Some of these results are doubtful; see the notes after them.", "electron_barrier_eV": 0.82, "hole_barrier_eV": 3.37, "hse06_band_gap_eV": 4.19, "interface_energy_J_per_m2": 1.43, "values_are": "means over the cells", "cells_without_a_result": 0, "barrier_standard_error_eV": 0.19, "barrier_standard_error_is": "from the 0.27 eV by which such a contact's cells usually scatter", "chemical_potentials_against_the_elements_eV": {"Ga": -2.61, "O": -1.74, "Au": 0.0}, "cells": [{"contact_face": "(100)", "contact_strains_percent": [4.2, -0.4], "area_angstrom2": 35.3, "formula": "Au24Ga32O48", "electron_barrier_eV": 1.01, "hole_barrier_eV": 3.18, "interface_energy_J_per_m2": 1.51, "k_mesh": [6, 4, 1], "largest_force_eV_per_angstrom": 0.05, "relaxation_settled": true, "thickest_mixed_layer_angstrom": 0.0, "contact_atoms": 24, "contact_atoms_over_3.6_angstrom_from_the_semiconductors": 20, "structure_from_the_learned_potential": {"lattice_angstrom": [[0.0, 5.808, 0.0], [-6.077, 0.0, 0.0], [1.499, 1.425, 38.26]], "species": ["Au", "Au", "Au", "Au", "Au", "Au", "O", "O", "O", "O", "Ga", "Ga", "Ga", "Ga", "O", "O", "O", "O", "Ga", "Ga", "Ga", "Ga", "O", "O", "O", "O", "O", "O", "O", "O", "Ga", "Ga", "Ga", "Ga", "O", "O", "O", "O", "Ga", "Ga", "Ga", "Ga", "O", "O", "O", "O", "O", "O", "O", "O", "Ga", "Ga", "Ga", "Ga", "O", "O", "O", "O", "Ga", "Ga", "Ga", "Ga", "O", "O", "O", "O", "O", "O", "O", "O", "Ga", "Ga", "Ga", "Ga", "O", "O", "O", "O", "Ga", "Ga", "Ga", "Ga", "O", "O", "O", "O", "Au", "Au", "Au", "Au", "Au", "Au", "Au", "Au", "Au", "Au", "Au", "Au", "Au", "Au", "Au", "Au", "Au", "Au"], "cartesian_positions_angstrom": [[-4.492, 2.933, -15.078], [-1.633, 2.932, -15.083], [-1.628, 0.029, -15.08], [-4.5, 0.03, -15.077], [-0.026, 1.477, -13.316], [-0.025, 4.378, -13.318], [-1.53, 1.674, -11.004], [-4.545, 1.675, -11.004], [-1.534, 4.21, -10.978], [-4.544, 4.21, -10.978], [-6.076, 2.943, -10.752], [-3.04, 2.94, -10.717], [-1.522, 0.044, -10.07], [-4.552, 0.044, -10.071], [0.002, 0.059, -9.038], [-3.037, 0.059, -9.029], [-6.076, 2.911, -8.855], [-3.038, 2.91, -8.837], [-1.513, 2.944, -7.805], [-4.562, 2.944, -7.805], [0.0, 5.765, -7.055], [-3.038, 5.762, -7.054], [-1.516, 4.564, -6.978], [-4.559, 4.564, -6.978], [-1.517, 1.344, -6.882], [-4.559, 1.343, -6.882], [-3.038, 0.157, -5.058], [0.001, 0.157, -5.056], [-3.038, 2.77, -4.931], [0.0, 2.77, -4.931], [-1.519, 1.561, -4.864], [-4.557, 1.561, -4.864], [-3.038, 4.38, -4.054], [0.0, 4.38, -4.054], [-1.519, 4.423, -3.02], [-4.557, 4.423, -3.02], [-1.519, 1.426, -2.931], [-4.557, 1.426, -2.931], [0.0, 1.469, -1.897], [-3.038, 1.469, -1.897], [-1.519, 4.288, -1.087], [-4.557, 4.288, -1.087], [0.0, 3.079, -1.02], [-3.038, 3.079, -1.02], [0.0, 5.69, -0.913], [-3.038, 5.69, -0.913], [-1.519, 4.504, 0.913], [-4.557, 4.504, 0.913], [-1.519, 1.308, 1.02], [-4.557, 1.308, 1.02], [0.0, 0.099, 1.087], [-3.038, 0.099, 1.087], [-1.519, 2.918, 1.897], [-4.557, 2.918, 1.897], [0.0, 2.961, 2.931], [-3.038, 2.961, 2.931], [0.0, 5.772, 3.02], [-3.038, 5.772, 3.02], [-4.557, 0.006, 4.054], [-1.519, 0.006, 4.054], [0.0, 2.826, 4.864], [-3.038, 2.826, 4.864], [-4.557, 1.616, 4.931], [-1.519, 1.616, 4.931], [-4.557, 4.23, 5.057], [-1.519, 4.23, 5.059], [-3.039, 3.042, 6.883], [-6.074, 3.042, 6.883], [-6.075, 5.629, 6.982], [-3.041, 5.629, 6.982], [-1.52, 4.432, 7.053], [-4.558, 4.429, 7.055], [-6.069, 1.442, 7.806], [-3.041, 1.442, 7.806], [-1.517, 1.474, 8.839], [-4.556, 1.472, 8.855], [-1.52, 4.325, 9.029], [-4.557, 4.324, 9.039], [-3.034, 4.342, 10.073], [-0.004, 4.342, 10.071], [-1.52, 1.446, 10.72], [-4.554, 1.444, 10.75], [-3.023, 0.176, 10.98], [-0.011, 0.176, 10.982], [-3.027, 2.711, 11.005], [-0.011, 2.711, 11.006], [-4.598, 0.011, 13.312], [-4.598, 2.916, 13.313], [-2.998, 4.365, 15.072], [-0.126, 4.363, 15.076], [-0.132, 1.46, 15.078], [-2.992, 1.461, 15.076], [-1.564, 2.911, 17.079], [-4.601, 2.908, 17.134], [-1.564, 5.813, 17.078], [-4.601, 5.813, 17.134], [-0.071, 1.456, 19.129], [-3.059, 1.455, 19.128], [-0.07, 4.36, 19.128], [-3.058, 4.359, 19.128], [-4.602, 5.809, 21.122], [-1.565, 5.812, 21.178], [-4.602, 2.906, 21.122], [-1.565, 2.907, 21.177]]}, "structure_relaxed_in_r2scan": {"lattice_angstrom": [[0.0, 5.808, 0.0], [-6.077, 0.0, 0.0], [1.498, 1.427, 37.977]], "species": ["Au", "Au", "Au", "Au", "Au", "Au", "O", "O", "O", "O", "Ga", "Ga", "Ga", "Ga", "O", "O", "O", "O", "Ga", "Ga", "Ga", "Ga", "O", "O", "O", "O", "O", "O", "O", "O", "Ga", "Ga", "Ga", "Ga", "O", "O", "O", "O", "Ga", "Ga", "Ga", "Ga", "O", "O", "O", "O", "O", "O", "O", "O", "Ga", "Ga", "Ga", "Ga", "O", "O", "O", "O", "Ga", "Ga", "Ga", "Ga", "O", "O", "O", "O", "O", "O", "O", "O", "Ga", "Ga", "Ga", "Ga", "O", "O", "O", "O", "Ga", "Ga", "Ga", "Ga", "O", "O", "O", "O", "Au", "Au", "Au", "Au", "Au", "Au", "Au", "Au", "Au", "Au", "Au", "Au", "Au", "Au", "Au", "Au", "Au", "Au"], "cartesian_positions_angstrom": [[-4.465, 2.932, -15.019], [-1.65, 2.932, -15.019], [-1.643, 0.028, -15.003], [-4.472, 0.028, -15.003], [-0.018, 1.498, -13.305], [-0.018, 4.363, -13.303], [-1.546, 1.668, -10.962], [-4.531, 1.668, -10.962], [-1.547, 4.211, -10.939], [-4.53, 4.211, -10.94], [-6.076, 2.939, -10.808], [-3.039, 2.937, -10.711], [-1.528, 0.041, -10.055], [-4.55, 0.041, -10.056], [-0.0, 0.055, -9.015], [-3.039, 0.057, -8.994], [-6.077, 2.914, -8.868], [-3.039, 2.913, -8.819], [-1.506, 2.944, -7.82], [-4.572, 2.944, -7.82], [-0.0, 5.763, -7.056], [-3.038, 5.755, -7.051], [-1.514, 4.557, -6.958], [-4.563, 4.557, -6.958], [-1.514, 1.344, -6.869], [-4.563, 1.344, -6.869], [-3.038, 0.162, -5.04], [-0.0, 0.164, -5.035], [-3.038, 2.77, -4.931], [0.0, 2.77, -4.931], [-1.519, 1.561, -4.864], [-4.557, 1.561, -4.864], [-3.038, 4.38, -4.054], [0.0, 4.38, -4.054], [-1.519, 4.423, -3.02], [-4.557, 4.423, -3.02], [-1.519, 1.426, -2.931], [-4.557, 1.426, -2.931], [0.0, 1.469, -1.897], [-3.038, 1.469, -1.897], [-1.519, 4.288, -1.087], [-4.557, 4.288, -1.087], [0.0, 3.079, -1.02], [-3.038, 3.079, -1.02], [0.0, 5.69, -0.913], [-3.038, 5.69, -0.913], [-1.519, 4.504, 0.913], [-4.557, 4.504, 0.913], [-1.519, 1.308, 1.02], [-4.557, 1.308, 1.02], [0.0, 0.099, 1.087], [-3.038, 0.099, 1.087], [-1.519, 2.918, 1.897], [-4.557, 2.918, 1.897], [0.0, 2.961, 2.931], [-3.038, 2.961, 2.931], [0.0, 5.772, 3.02], [-3.038, 5.772, 3.02], [-4.557, 0.006, 4.054], [-1.519, 0.006, 4.054], [0.0, 2.826, 4.864], [-3.038, 2.826, 4.864], [-4.557, 1.616, 4.931], [-1.519, 1.616, 4.931], [-4.558, 4.223, 5.036], [-1.519, 4.224, 5.041], [-3.044, 3.043, 6.872], [-6.072, 3.043, 6.872], [-6.072, 5.637, 6.963], [-3.044, 5.638, 6.963], [-1.52, 4.439, 7.055], [-4.558, 4.431, 7.061], [-6.064, 1.443, 7.824], [-3.052, 1.443, 7.825], [-1.52, 1.475, 8.826], [-4.558, 1.474, 8.872], [-1.521, 4.328, 9.001], [-4.558, 4.329, 9.021], [-3.032, 4.345, 10.065], [-0.008, 4.345, 10.062], [-1.521, 1.449, 10.718], [-4.557, 1.447, 10.813], [-3.014, 0.176, 10.949], [-0.027, 0.176, 10.947], [-3.015, 2.717, 10.971], [-0.026, 2.717, 10.97], [-4.595, 0.028, 13.339], [-4.595, 2.889, 13.342], [-2.977, 4.361, 15.047], [-0.14, 4.362, 15.046], [-0.148, 1.457, 15.064], [-2.969, 1.457, 15.064], [-1.56, 2.908, 17.044], [-4.598, 2.915, 17.035], [-1.56, 5.813, 17.044], [-4.598, 5.807, 17.036], [-0.033, 1.456, 19.011], [-3.087, 1.456, 19.011], [-0.034, 4.36, 19.017], [-3.087, 4.36, 19.016], [-4.599, 5.818, 20.993], [-1.56, 5.811, 20.979], [-4.599, 2.902, 20.993], [-1.56, 2.908, 20.979]]}}, {"contact_face": "(311)", "contact_strains_percent": [-0.4, -5.8], "area_angstrom2": 52.9, "formula": "Au40Ga48O72", "electron_barrier_eV": 0.63, "hole_barrier_eV": 3.56, "interface_energy_J_per_m2": 1.35, "k_mesh": [6, 4, 1], "largest_force_eV_per_angstrom": 0.113, "relaxation_settled": true, "thickest_mixed_layer_angstrom": 0.0, "contact_atoms": 40, "contact_atoms_over_3.6_angstrom_from_the_semiconductors": 32, "structure_from_the_learned_potential": {"lattice_angstrom": [[0.0, 5.808, 0.0], [-9.115, 0.0, 0.0], [3.002, -1.493, 38.871]], "species": ["Au", "Au", "Au", "Au", "Au", "Au", "Au", "Au", "Au", "Au", "Au", "Au", "O", "O", "O", "O", "O", "O", "Ga", "Ga", "Ga", "Ga", "Ga", "Ga", "O", "O", "O", "O", "O", "O", "Ga", "Ga", "Ga", "Ga", "Ga", "Ga", "O", "O", "O", "O", "O", "O", "O", "O", "O", "O", "O", "O", "Ga", "Ga", "Ga", "Ga", "Ga", "Ga", "O", "O", "O", "O", "O", "O", "Ga", "Ga", "Ga", "Ga", "Ga", "Ga", "O", "O", "O", "O", "O", "O", "O", "O", "O", "O", "O", "O", "Ga", "Ga", "Ga", "Ga", "Ga", "Ga", "O", "O", "O", "O", "O", "O", "Ga", "Ga", "Ga", "Ga", "Ga", "Ga", "O", "O", "O", "O", "O", "O", "O", "O", "O", "O", "O", "O", "Ga", "Ga", "Ga", "Ga", "Ga", "Ga", "O", "O", "O", "O", "O", "O", "Ga", "Ga", "Ga", "Ga", "Ga", "Ga", "O", "O", "O", "O", "O", "O", "Au", "Au", "Au", "Au", "Au", "Au", "Au", "Au", "Au", "Au", "Au", "Au", "Au", "Au", "Au", "Au", "Au", "Au", "Au", "Au", "Au", "Au", "Au", "Au", "Au", "Au", "Au", "Au"], "cartesian_positions_angstrom": [[-0.829, 2.938, -16.182], [-0.824, 0.035, -16.182], [-5.445, 4.389, -16.092], [-5.446, 1.488, -16.091], [-3.27, 0.034, -14.647], [-3.258, 2.94, -14.582], [-7.65, 0.032, -14.389], [-7.658, 2.935, -14.368], [-0.925, 4.395, -13.754], [-0.928, 1.477, -13.751], [-5.42, 4.393, -13.37], [-5.417, 1.477, -13.37], [-1.514, 1.675, -11.03], [-1.516, 4.207, -11.003], [-4.546, 1.671, -10.999], [-7.606, 1.676, -10.99], [-4.548, 4.208, -10.974], [-7.606, 4.208, -10.964], [-6.109, 2.94, -10.746], [0.008, 2.941, -10.737], [-3.019, 2.939, -10.733], [-1.512, 0.044, -10.091], [-7.597, 0.044, -10.074], [-4.55, 0.042, -10.05], [-6.075, 0.06, -9.034], [-3.023, 0.06, -9.039], [-0.006, 0.06, -9.039], [-6.074, 2.911, -8.854], [-0.007, 2.909, -8.847], [-3.036, 2.909, -8.851], [-7.596, 2.942, -7.814], [-4.559, 2.944, -7.807], [-1.518, 2.944, -7.8], [-6.078, 5.764, -7.052], [-9.115, 5.763, -7.057], [-3.035, 5.765, -7.05], [-7.594, 4.563, -6.989], [-4.555, 4.567, -6.989], [-1.519, 4.563, -6.977], [-7.594, 1.344, -6.888], [-4.555, 1.344, -6.888], [-1.52, 1.344, -6.883], [-3.04, 0.157, -5.059], [0.002, 0.156, -5.061], [-6.075, 0.156, -5.061], [-3.038, 2.77, -4.931], [0.0, 2.77, -4.931], [-6.076, 2.77, -4.931], [-1.519, 1.561, -4.864], [-7.596, 1.561, -4.864], [-4.557, 1.561, -4.864], [-3.038, 4.38, -4.054], [0.0, 4.38, -4.054], [-6.076, 4.38, -4.054], [-1.519, 4.423, -3.02], [-7.596, 4.423, -3.02], [-4.557, 4.423, -3.02], [-1.519, 1.426, -2.931], [-7.596, 1.426, -2.931], [-4.557, 1.426, -2.931], [0.0, 1.469, -1.897], [-6.076, 1.469, -1.897], [-3.038, 1.469, -1.897], [-1.519, 4.288, -1.087], [-7.596, 4.288, -1.087], [-4.557, 4.288, -1.087], [0.0, 3.079, -1.02], [-6.076, 3.079, -1.02], [-3.038, 3.079, -1.02], [0.0, 5.69, -0.913], [-6.076, 5.69, -0.913], [-3.038, 5.69, -0.913], [-1.519, 4.504, 0.913], [-7.596, 4.504, 0.913], [-4.557, 4.504, 0.913], [-1.519, 1.308, 1.02], [-7.596, 1.308, 1.02], [-4.557, 1.308, 1.02], [0.0, 0.099, 1.087], [-6.076, 0.099, 1.087], [-3.038, 0.099, 1.087], [-1.519, 2.918, 1.897], [-7.596, 2.918, 1.897], [-4.557, 2.918, 1.897], [0.0, 2.961, 2.931], [-6.076, 2.961, 2.931], [-3.038, 2.961, 2.931], [0.0, 5.772, 3.02], [-6.076, 5.772, 3.02], [-3.038, 5.772, 3.02], [-7.596, 0.006, 4.054], [-4.557, 0.006, 4.054], [-1.519, 0.006, 4.054], [0.0, 2.826, 4.864], [-6.076, 2.826, 4.864], [-3.038, 2.826, 4.864], [-7.596, 1.616, 4.931], [-4.557, 1.616, 4.931], [-1.519, 1.616, 4.931], [-7.596, 4.231, 5.063], [-4.559, 4.23, 5.062], [-1.516, 4.23, 5.06], [-3.035, 3.043, 6.883], [-0.002, 3.043, 6.888], [-6.077, 3.042, 6.888], [-3.038, 5.631, 6.979], [-6.076, 5.63, 6.992], [-0.002, 5.627, 6.992], [-1.523, 4.43, 7.051], [-4.558, 4.431, 7.057], [-7.595, 4.432, 7.053], [-3.036, 1.443, 7.801], [-9.112, 1.443, 7.809], [-6.074, 1.445, 7.815], [-1.52, 1.475, 8.853], [-4.548, 1.475, 8.848], [-7.597, 1.473, 8.854], [-1.533, 4.324, 9.04], [-4.549, 4.325, 9.039], [-7.596, 4.324, 9.034], [-0.005, 4.344, 10.053], [-6.073, 4.343, 10.073], [-3.043, 4.343, 10.093], [-1.535, 1.447, 10.736], [-4.567, 1.446, 10.738], [-7.564, 1.447, 10.746], [-6.064, 0.178, 10.962], [-0.007, 0.176, 10.978], [-6.066, 2.711, 10.989], [-0.01, 2.714, 11.002], [-3.04, 0.179, 11.007], [-3.042, 2.71, 11.032], [-8.222, -0.012, 13.359], [-8.224, 2.904, 13.364], [-3.598, 5.799, 13.74], [-3.597, 2.91, 13.741], [-5.982, 1.449, 14.365], [-5.991, 4.353, 14.38], [-1.264, 1.449, 14.582], [-1.253, 4.355, 14.64], [-8.191, 5.808, 16.085], [-8.191, 2.902, 16.086], [-3.699, 4.353, 16.172], [-3.695, 1.45, 16.172], [-6.162, 4.352, 17.452], [-6.161, 1.448, 17.448], [-1.564, 5.804, 17.424], [-1.564, 2.898, 17.424], [-4.066, 5.802, 18.743], [-4.066, 2.898, 18.744], [-8.634, 1.447, 18.744], [-8.635, 4.35, 18.744], [-2.002, 1.445, 20.119], [-2.0, 4.349, 20.119], [-6.568, 2.897, 20.12], [-6.568, 5.802, 20.119], [-9.072, 2.895, 21.438], [-9.072, 5.802, 21.438], [-4.473, 4.349, 21.412], [-4.473, 1.445, 21.418]]}, "structure_relaxed_in_r2scan": {"lattice_angstrom": [[0.0, 5.808, 0.0], [-9.115, 0.0, 0.0], [2.861, -1.487, 38.731]], "species": ["Au", "Au", "Au", "Au", "Au", "Au", "Au", "Au", "Au", "Au", "Au", "Au", "O", "O", "O", "O", "O", "O", "Ga", "Ga", "Ga", "Ga", "Ga", "Ga", "O", "O", "O", "O", "O", "O", "Ga", "Ga", "Ga", "Ga", "Ga", "Ga", "O", "O", "O", "O", "O", "O", "O", "O", "O", "O", "O", "O", "Ga", "Ga", "Ga", "Ga", "Ga", "Ga", "O", "O", "O", "O", "O", "O", "Ga", "Ga", "Ga", "Ga", "Ga", "Ga", "O", "O", "O", "O", "O", "O", "O", "O", "O", "O", "O", "O", "Ga", "Ga", "Ga", "Ga", "Ga", "Ga", "O", "O", "O", "O", "O", "O", "Ga", "Ga", "Ga", "Ga", "Ga", "Ga", "O", "O", "O", "O", "O", "O", "O", "O", "O", "O", "O", "O", "Ga", "Ga", "Ga", "Ga", "Ga", "Ga", "O", "O", "O", "O", "O", "O", "Ga", "Ga", "Ga", "Ga", "Ga", "Ga", "O", "O", "O", "O", "O", "O", "Au", "Au", "Au", "Au", "Au", "Au", "Au", "Au", "Au", "Au", "Au", "Au", "Au", "Au", "Au", "Au", "Au", "Au", "Au", "Au", "Au", "Au", "Au", "Au", "Au", "Au", "Au", "Au"], "cartesian_positions_angstrom": [[-0.805, 2.934, -16.152], [-0.804, 0.031, -16.15], [-5.386, 4.389, -16.066], [-5.386, 1.481, -16.066], [-3.261, 0.029, -14.569], [-3.256, 2.934, -14.543], [-7.658, 0.03, -14.35], [-7.66, 2.934, -14.358], [-0.93, 4.388, -13.751], [-0.931, 1.479, -13.75], [-5.437, 4.388, -13.369], [-5.435, 1.478, -13.37], [-1.524, 1.678, -10.972], [-1.524, 4.205, -10.952], [-4.544, 1.673, -10.954], [-7.61, 1.678, -10.95], [-4.544, 4.208, -10.935], [-7.61, 4.205, -10.93], [-6.105, 2.94, -10.758], [0.002, 2.94, -10.744], [-3.024, 2.939, -10.726], [-1.518, 0.042, -10.07], [-7.603, 0.043, -10.067], [-4.554, 0.042, -10.04], [-6.081, 0.058, -9.011], [-3.03, 0.058, -9.005], [-0.007, 0.057, -9.01], [-6.075, 2.914, -8.846], [-0.009, 2.914, -8.835], [-3.038, 2.915, -8.829], [-7.597, 2.945, -7.823], [-4.564, 2.946, -7.811], [-1.519, 2.947, -7.801], [-6.08, 5.762, -7.054], [-9.115, 5.761, -7.056], [-3.037, 5.762, -7.049], [-7.596, 4.559, -6.964], [-4.559, 4.563, -6.963], [-1.52, 4.561, -6.95], [-7.595, 1.346, -6.873], [-4.558, 1.345, -6.871], [-1.52, 1.343, -6.865], [-3.041, 0.163, -5.038], [0.002, 0.163, -5.04], [-6.078, 0.162, -5.041], [-3.038, 2.77, -4.931], [0.0, 2.77, -4.931], [-6.076, 2.77, -4.931], [-1.519, 1.561, -4.864], [-7.596, 1.561, -4.864], [-4.557, 1.561, -4.864], [-3.038, 4.38, -4.054], [0.0, 4.38, -4.054], [-6.076, 4.38, -4.054], [-1.519, 4.423, -3.02], [-7.596, 4.423, -3.02], [-4.557, 4.423, -3.02], [-1.519, 1.426, -2.931], [-7.596, 1.426, -2.931], [-4.557, 1.426, -2.931], [0.0, 1.469, -1.897], [-6.076, 1.469, -1.897], [-3.038, 1.469, -1.897], [-1.519, 4.288, -1.087], [-7.596, 4.288, -1.087], [-4.557, 4.288, -1.087], [0.0, 3.079, -1.02], [-6.076, 3.079, -1.02], [-3.038, 3.079, -1.02], [0.0, 5.69, -0.913], [-6.076, 5.69, -0.913], [-3.038, 5.69, -0.913], [-1.519, 4.504, 0.913], [-7.596, 4.504, 0.913], [-4.557, 4.504, 0.913], [-1.519, 1.308, 1.02], [-7.596, 1.308, 1.02], [-4.557, 1.308, 1.02], [0.0, 0.099, 1.087], [-6.076, 0.099, 1.087], [-3.038, 0.099, 1.087], [-1.519, 2.918, 1.897], [-7.596, 2.918, 1.897], [-4.557, 2.918, 1.897], [0.0, 2.961, 2.931], [-6.076, 2.961, 2.931], [-3.038, 2.961, 2.931], [0.0, 5.772, 3.02], [-6.076, 5.772, 3.02], [-3.038, 5.772, 3.02], [-7.596, 0.006, 4.054], [-4.557, 0.006, 4.054], [-1.519, 0.006, 4.054], [0.0, 2.826, 4.864], [-6.076, 2.826, 4.864], [-3.038, 2.826, 4.864], [-7.596, 1.616, 4.931], [-4.557, 1.616, 4.931], [-1.519, 1.616, 4.931], [-7.594, 4.224, 5.041], [-4.559, 4.224, 5.041], [-1.515, 4.224, 5.039], [-3.037, 3.043, 6.866], [0.001, 3.041, 6.872], [-6.076, 3.04, 6.874], [-3.036, 5.633, 6.951], [-6.076, 5.635, 6.967], [0.002, 5.632, 6.966], [-1.519, 4.432, 7.052], [-4.557, 4.433, 7.058], [-7.592, 4.431, 7.057], [-3.037, 1.44, 7.802], [-9.108, 1.44, 7.815], [-6.076, 1.441, 7.825], [-1.519, 1.471, 8.831], [-4.547, 1.472, 8.835], [-7.596, 1.471, 8.85], [-1.526, 4.328, 9.008], [-4.549, 4.328, 9.012], [-7.591, 4.327, 9.014], [-0.002, 4.344, 10.046], [-6.068, 4.343, 10.069], [-3.038, 4.343, 10.074], [-1.53, 1.447, 10.729], [-4.558, 1.446, 10.743], [-7.568, 1.446, 10.764], [-6.059, 0.18, 10.932], [-0.013, 0.177, 10.939], [-6.059, 2.707, 10.953], [-0.013, 2.712, 10.959], [-3.032, 0.18, 10.958], [-3.033, 2.708, 10.979], [-8.153, -0.002, 13.375], [-8.155, 2.906, 13.376], [-3.546, 5.804, 13.767], [-3.544, 2.906, 13.767], [-5.931, 1.451, 14.379], [-5.935, 4.355, 14.374], [-1.214, 1.45, 14.561], [-1.208, 4.355, 14.585], [-8.19, 5.803, 16.079], [-8.19, 2.903, 16.078], [-3.661, 4.354, 16.166], [-3.66, 1.45, 16.168], [-6.167, 4.353, 17.421], [-6.169, 1.449, 17.42], [-1.556, 5.806, 17.417], [-1.556, 2.901, 17.418], [-4.104, 5.804, 18.693], [-4.104, 2.901, 18.694], [-8.647, 1.449, 18.715], [-8.647, 4.353, 18.718], [-2.068, 1.448, 20.034], [-2.068, 4.353, 20.031], [-6.609, 2.901, 20.056], [-6.609, 5.804, 20.056], [-9.158, 2.9, 21.329], [-9.158, 5.805, 21.329], [-4.549, 4.353, 21.331], [-4.547, 1.448, 21.332]]}}], "notes_on_the_results": {"known_limit": "This design's search didn't favour stoichiometric faces.", "notes": ["the valence edge is the highest level on the k-mesh, without spin–orbit coupling, so the gap and the hole barrier may be a little over this method's converged values"]}, "run_times": ["structure search with the learned potential PET-MAD, 2 runs (104 to 160 atoms): 305 to 455 s each on 16 vCPUs (Intel Xeon).", "r²SCAN relaxation, 2 runs (104 to 160 atoms): 87 to 459 s each on 16 vCPUs (AMD EPYC, Intel Xeon).", "r²SCAN single point (104 atoms): 264 s on 16 vCPUs (AMD EPYC).", "r²SCAN single point (160 atoms): 402 s on 16 vCPUs (Intel Xeon)."]}